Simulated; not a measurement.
{"formula": "Ba2LaPt", "space_group": "P4/nmm", "property": "Bader charges", "method": {"name": "r²SCAN, with Bader's analysis of the density", "program": "our DFT code", "known_error": "In our tests on over 100 crystals, our DFT code's and VASP's mean charges of an element differed by 0.01 e in the median, and by about 0.3 e at most, in perchlorates, where our DFT code's match a calculation with all the electrons."}, "notes": ["Sites are numbered by element in the order of the structure's list, and are given only where an element's atoms differ by 0.05 e or more.", "A range is over the atoms of one site, which the magnetic order or its distortion makes unlike.", "A Bader charge is not an oxidation state: in a salt it's usually smaller, and in an alloy it also counts how the atoms share the space.", "Our own script averages the atoms' charges, and gives any maximum of the density on a bond between two like atoms of a non-metal or metalloid to those atoms.", "Electrons between the atoms, as in an electride, count as an atom's unless the density has a maximum there.", "The values leave out spin–orbit coupling.", "The remaining notes are on the crystal's structure and ground state.", "r²SCAN can give a metal moments that are too large, or that the real one lacks, and can choose the wrong order."], "structure": {"origin_choice": 2, "cell": {"a": 4.262, "c": 20.261}, "sites": [["Ba", "2c", 0.25, 0.25, 0.0885], ["Ba", "2c", 0.25, 0.25, 0.7308], ["La", "2c", 0.25, 0.25, 0.4332], ["Pt", "2c", 0.25, 0.25, 0.5775]], "relaxed_in": "r²SCAN", "starting_structure": "a calculated one from the Alexandria database"}, "values": {"mean_charges_e": {"Ba": 0.23, "La": 1.39, "Pt": -1.79}, "charges_of_unlike_sites_e": {"Ba1": {"from": -0.05, "to": 0.02}, "Ba2": 0.47}, "mean_basin_volumes_Å3": {"Ba": 59.6, "La": 26.7, "Pt": 36.8}, "electrons_outside_the_atoms_per_formula_unit": 0.05}, "ground_state": {"method": "r²SCAN", "program": "our DFT code", "energy_above_hull_meV_per_atom": 4, "magnetic_order": "ferromagnetic"}, "notes_on_the_results": {"notes": ["The density has maxima away from the nuclei, whose 0.05 electrons per formula unit belong to no atom."]}, "run_times": {"this_property": ["Our DFT code, r²SCAN single point with Bader charges (8 atoms, 256 k-points, spin-polarised): 19 min on 4 vCPUs (AMD EPYC)."]}}